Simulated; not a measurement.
{"formula": "CsH2PO4", "space_group": "P2_1/m", "property": "the elastic constants, and the bulk, shear and Young's moduli", "method": {"name": "small strains, starting from the crystal as relaxed in LAK", "program": "VASP 6.6.1", "run_in": "LAK", "as_run": ["VASP strained the relaxed crystal, in LAK."], "by_quantity": ["bulk modulus: LAK, Hill's mean"], "in_general": "The cell is strained slightly along each independent direction, its atoms are relaxed, and the elastic constants are read from the stresses, in the ground state's own method and magnetic order. The moduli are Hill's means for a dense polycrystal at 0 K. They say how a perfect crystal gives at first, and nothing of when it yields or breaks. Our DFT code, VASP or ABINIT gives the forces and stresses, and our own scripts fit the constants to them. Outside our DFT code they also relax the atoms, and they correct VASP's stress for its cutoff.", "caveats": ["In the real crystal, the H of each of the shortest hydrogen bonds lies in one of two places at random. Here it lies midway between them."]}, "notes": ["VASP strained the relaxed crystal, in LAK."], "caution": "Some of these results are doubtful; see the notes after them.", "structure": {"cell": {"a": 4.945, "b": 6.239, "c": 7.807, "beta": 108.23}, "sites": [["Cs", "2e", 0.4755, 0.25, 0.7375], ["H", "2a", 0, 0, 0], ["H", "2e", 0.6887, 0.25, 0.3576], ["P", "2e", 0.0323, 0.25, 0.2361], ["O", "2e", 0.3494, 0.25, 0.3206], ["O", "2e", 0.8998, 0.25, 0.3965], ["O", "4f", 0.0829, 0.547, 0.8762]], "relaxed_in": "LAK", "starting_structure": "a calculated one from the Materials Project"}, "values": {"bulk_modulus_in_GPa": 27, "shear_modulus_in_GPa": 11, "Young's_modulus_in_GPa": 28}, "notes_on_the_results": {"notes": ["Elastic constants in GPa (atoms relaxed under strains of about 1%, x along a and y in the plane of a and b): C₁₁ = 83.1, C₁₂ = 18.7, C₁₃ = 11.7, C₂₂ = 42.5, C₂₃ = 18.2, C₃₃ = 44.7, C₄₄ = 8.6, C₅₅ = 6.0, C₆₆ = 9.7, C₁₅ = 6.3, C₂₅ = 0.6, C₃₅ = 7.0, C₄₆ = −1.5.", "A polycrystal, by Hill's mean: bulk modulus 27.0 GPa, shear modulus 10.8 GPa, Young's modulus 28.5 GPa, Poisson's ratio 0.32. The crystal is so anisotropic that the mean is only a rough guide, since Reuss's and Voigt's bounds put the shear modulus between 8.5 and 13.0 GPa."]}, "run_times": {"this_calculation": ["The learned potential PET-OMat, finite-difference Hessian to precondition DFT's relaxation, 9 runs (16 atoms): 10 to 12 s each on 4 vCPUs (AMD EPYC), summing to 98 s.", "VASP, LAK relaxation in a fixed cell for the elastic constants, 9 runs (16 atoms, 72 k-points): from 3.3 min (3 steps) to 11 min (6 steps) on 16 vCPUs, summing to 67 min.", "Together these used 18 vCPU-hours."]}}